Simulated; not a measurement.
{"formula": "La2Ru2Ga3", "space_group": "P-1", "property": "optical response and colour of a metal", "method": {"name": "r²SCAN", "program": "dft", "known_error": "In our tests on 21 metals, its reflectance near 633 nm missed the measured one by 4 percentage points in the median, but by 19 to 28 in copper, TiN and AuAl₂, and in an earlier test by 38 in VN."}, "notes": ["The spectrum is that of independent particles, without local fields or spin–orbit coupling. The free electrons' damping isn't calculated, but taken as 0.1 eV. The transitions between bands are smeared by 0.1 eV, and their lifetimes, which would smooth peaks and dips, are left out.", "A reflectance is a flat surface's at normal incidence, and the colour is that of its mirror reflection in daylight. They and ε are means over polarisations. The film is free-standing and has that mean ε, and the sunlight is AM1.5G. The sphere is far smaller than the wavelength, and a value for a range is a mean over photon energy.", "r²SCAN misplaces the f levels of La, so the transitions from or to them are unreliable.", "The lowest plasmon is taken as the first energy at which ε₁ rises through zero with an ε₂ under 2, or under 5 if that zero is sharp. The strongest peak of energy loss can lie far higher. Over 8 eV ε₁ often grazes zero, so the plasmon can be many eV wide, and another zero could have counted. Its energy hasn't been tested against measurement."], "structure": {"cell": {"a": 4.103, "b": 5.433, "c": 7.297, "alpha": 70.64, "beta": 75.35, "gamma": 70.74}, "sites": [["La", "2i", 0.3825, 0.5262, 0.7592], ["Ru", "2i", 0.3975, 0.0326, 0.2073], ["Ga", "1a", 0, 0, 0], ["Ga", "2i", 0.1333, 0.1508, 0.5591]], "relaxed_in": "r²SCAN", "starting_structure": "a calculated one from the Alexandria database"}, "values": {"unscreened_plasma_energy_of_free_electrons_eV": 3.14, "least_unscreened_plasma_energy_over_polarisations_eV": 2.64, "polarisation_of_plasmon_and_onset": "in the direction in which the crystal conducts best", "lowest_plasmon_eV": 13.62, "interband_onset_eV": null, "reflectance_percent": {"450 nm": 51, "550 nm": 53, "633 nm": 55, "650 nm": 55}, "permittivity_at_633_nm": {"ε1": 0.83, "ε2": 22}, "interband_ε2": {"0.5 eV": 54, "0.75 eV": 45, "1 eV": 33, "1.25 eV": 32, "1.5 eV": 26, "2 eV": 21, "3 eV": 16, "5 eV": 8.3}, "colour_CIELAB": {"L*": 78, "a*": 1, "b*": 2, "C*": 2}, "sunlight_absorbed_by_an_opaque_piece_percent": 44, "daylight_through_a_10_nm_film_percent": 22, "width_of_hyperbolic_range_eV": 0.0, "absorption_of_a_small_sphere_in_water_um2_per_um3": {"400 to 700 nm": 14, "700 to 1350 nm": 4.6}, "mean_interband_ε2_from_800_to_2500_nm": 38}, "ground_state": {"method": "r²SCAN", "program": "dft", "energy_above_hull_meV_per_atom": 50, "magnetic_order": "none"}, "notes_on_the_results": {"notes": ["The free electrons' plasma energy is 3.14 eV (3.6 at 8° from a, 3.1 at 20° from b and 2.6 nearly perpendicular to the ab plane). The plasmon is given for light polarised in the direction in which the crystal conducts best. That polarisation's ε₁ first rises through zero at 0.47 eV, but with an ε₂ of 82 that is too damped to count as a plasmon. The lowest zero that is sharp, or has little loss, is the plasmon at 13.62 eV.", "For light polarised in the direction in which the crystal conducts best, the ε₂ of the transitions between bands is already over 1 at 0.3 eV, the lowest energy that is looked at, so no onset is given. A clear window, in which it stays under 1 just above the plasmon, is looked for only where the plasmon lies under 5 eV.", "At 633 nm, by axis, ε is −5.5 + 21i at 15° from a, 3.1 + 21i at 53° from b and 4.9 + 23i at 31° from c. Depending on the polarisation, the reflectance runs from 47 to 60%, a contrast of 13 points.", "The absorption of a small sphere of it in water has no strong, clear peak between 0.5 and 5 eV, but rises to 63 μm² per μm³ by 5 eV. The sphere's plasmon needs ε₁ near −3.5 and a small ε₂.", "From 0.36 eV to 4.01 eV, ε₁ is negative for one polarisation and positive for another. But to count as hyperbolic it has to be larger in size than ε₂ in both, and no such range is 0.05 eV wide. Within that stretch it comes nearest at 2.17 eV, where ε is −4.7 + 17i at 11° from a and 4.7 + 17i at 6° from c."]}, "run_times": {"this_property": ["r²SCAN single point with independent-particle optics (7 atoms, 432 k-points, 76 empty bands, k·p interpolation between the k-points): 12 min on 16 vCPUs (AMD EPYC)."]}}